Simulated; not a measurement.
{"formula": "C14H20MnN2O14", "space_group": "P-1", "property": "electric field gradients and quadrupole couplings", "method": {"name": "r²SCAN+U+rVV10 (U = 1.7 eV on Mn)", "program": "dft", "known_error": "In our tests on 74 crystals, none a known magnet or with a U, 83 quadrupole couplings lay typically 10% from the measured ones, but small ones can be far off, and in four salts with nearly degenerate d orbitals Fe's Mössbauer splittings were mostly 1.6 to 3 times too large."}, "notes": ["The gradients are for atoms at rest. Vzz is the tensor's principal value of largest size. A coupling is the size of eQVzz/h, for the isotope's tabulated quadrupole moment Q (Stone, IAEA, INDC(NDS)-0833, 2021). A site's number counts its element's sites in the structure's order.", "The gradients are those of the magnetic state, whose order, uneven filling of the orbitals or slight distortion can give a site a gradient or an asymmetry that the structure's symmetry forbids. Where it makes a site's atoms differ, the largest is given. An NQR line leaves out the hyperfine field of that order, which would split it.", "Our tests had no ²H, and no ¹⁴N in a molecule. Where water or a CH₃, NH₃ or NH₄ group turns, a measured coupling is an average, and can be far smaller.", "The remaining notes are on the crystal's structure and ground state.", "In our tests on oxides of divalent Mn or Ni, the gap in r²SCAN with a U was mostly too narrow, by up to 1.8 eV.", "r²SCAN+U+rVV10 can choose the wrong magnetic order, or give one to a crystal that really has none."], "caution": "Some of these results are doubtful; see the notes after them.", "structure": {"cell": {"a": 7.229, "b": 7.186, "c": 10.471, "alpha": 90.79, "beta": 92.1, "gamma": 120.85}, "sites": [["N", "2i", 0.2196, 0.6873, 0.3038], ["H", "2i", 0.0824, 0.3105, 0.8261], ["H", "2i", 0.139, 0.8677, 0.8185], ["H", "2i", 0.1361, 0.2087, 0.5323], ["H", "2i", 0.1583, 0.7168, 0.5509], ["H", "2i", 0.2619, 0.4448, 0.9334], ["H", "2i", 0.2764, 0.8335, 0.9298], ["H", "2i", 0.392, 0.2646, 0.7147], ["H", "2i", 0.4168, 0.7788, 0.7304], ["H", "2i", 0.4959, 0.77, 0.047], ["H", "2i", 0.4472, 0.2328, 0.0935], ["Mn", "1a", 0, 0, 0], ["C", "2i", 0.1842, 0.1792, 0.2821], ["C", "2i", 0.2904, 0.2253, 0.5153], ["C", "2i", 0.3115, 0.7311, 0.5335], ["C", "2i", 0.3438, 0.2137, 0.3897], ["C", "2i", 0.3695, 0.7194, 0.4099], ["C", "2i", 0.433, 0.2581, 0.6169], ["C", "2i", 0.4577, 0.7661, 0.6336], ["O", "2i", 0.0275, 0.1986, 0.3077], ["O", "2i", 0.05, 0.6804, 0.3279], ["O", "2i", 0.1665, 0.2968, 0.8962], ["O", "2i", 0.2184, 0.1303, 0.1712], ["O", "2i", 0.2212, 0.9268, 0.9022], ["O", "2i", 0.2658, 0.6695, 0.195], ["O", "2i", 0.43, 0.7111, 0.9626]], "relaxed_in": "r²SCAN+U+rVV10 (U = 1.7 eV on Mn)", "starting_structure": "a measured one from the Crystallography Open Database"}, "values": {"sites": {"N": {"Vzz_1e21_V_per_m2": -2.75, "asymmetry": 0.06, "isotope": "14N", "quadrupole_coupling_size_MHz": 1.36, "highest_NQR_line_MHz": 1.04}, "H1": {"Vzz_1e21_V_per_m2": 3.72, "asymmetry": 0.12, "isotope": "2H", "quadrupole_coupling_size_MHz": 0.257, "highest_NQR_line_MHz": 0.201}, "H2": {"Vzz_1e21_V_per_m2": 2.77, "asymmetry": 0.15, "isotope": "2H", "quadrupole_coupling_size_MHz": 0.191, "highest_NQR_line_MHz": 0.151}, "H3": {"Vzz_1e21_V_per_m2": 2.84, "asymmetry": 0.04, "isotope": "2H", "quadrupole_coupling_size_MHz": 0.196, "highest_NQR_line_MHz": 0.149}, "H4": {"Vzz_1e21_V_per_m2": 2.77, "asymmetry": 0.04, "isotope": "2H", "quadrupole_coupling_size_MHz": 0.191, "highest_NQR_line_MHz": 0.146}, "H5": {"Vzz_1e21_V_per_m2": 3.09, "asymmetry": 0.15, "isotope": "2H", "quadrupole_coupling_size_MHz": 0.214, "highest_NQR_line_MHz": 0.168}, "H6": {"Vzz_1e21_V_per_m2": 3.35, "asymmetry": 0.12, "isotope": "2H", "quadrupole_coupling_size_MHz": 0.232, "highest_NQR_line_MHz": 0.181}, "H7": {"Vzz_1e21_V_per_m2": 2.79, "asymmetry": 0.04, "isotope": "2H", "quadrupole_coupling_size_MHz": 0.193, "highest_NQR_line_MHz": 0.147}, "H8": {"Vzz_1e21_V_per_m2": 2.9, "asymmetry": 0.06, "isotope": "2H", "quadrupole_coupling_size_MHz": 0.201, "highest_NQR_line_MHz": 0.153}, "H9": {"Vzz_1e21_V_per_m2": 3.99, "asymmetry": 0.09, "isotope": "2H", "quadrupole_coupling_size_MHz": 0.276, "highest_NQR_line_MHz": 0.213}, "H10": {"Vzz_1e21_V_per_m2": 3.13, "asymmetry": 0.16, "isotope": "2H", "quadrupole_coupling_size_MHz": 0.216, "highest_NQR_line_MHz": 0.171}, "Mn": {"Vzz_1e21_V_per_m2": 1.76, "asymmetry": 0.92, "Vzz_axis": "at 81° to its shortest bond (to O)", "isotope": "55Mn", "quadrupole_coupling_size_MHz": 14.1, "highest_NQR_line_MHz": 3.77}, "C1": {"Vzz_1e21_V_per_m2": 3.63, "asymmetry": 0.37}, "C2": {"Vzz_1e21_V_per_m2": 3.44, "asymmetry": 0.15}, "C3": {"Vzz_1e21_V_per_m2": 3.51, "asymmetry": 0.31}, "C4": {"Vzz_1e21_V_per_m2": 3.08, "asymmetry": 0.33}, "C5": {"Vzz_1e21_V_per_m2": -3.21, "asymmetry": 0.68}, "C6": {"Vzz_1e21_V_per_m2": 3.37, "asymmetry": 0.3}, "C7": {"Vzz_1e21_V_per_m2": 3.11, "asymmetry": 0.03}, "O1": {"Vzz_1e21_V_per_m2": -13.0, "asymmetry": 0.4, "isotope": "17O", "quadrupole_coupling_size_MHz": 8.03, "highest_NQR_line_MHz": 2.34}, "O2": {"Vzz_1e21_V_per_m2": -20.8, "asymmetry": 0.81, "isotope": "17O", "quadrupole_coupling_size_MHz": 12.9, "highest_NQR_line_MHz": 3.51}, "O3": {"Vzz_1e21_V_per_m2": -13.3, "asymmetry": 0.75, "isotope": "17O", "quadrupole_coupling_size_MHz": 8.24, "highest_NQR_line_MHz": 2.27}, "O4": {"Vzz_1e21_V_per_m2": -11.6, "asymmetry": 0.9, "isotope": "17O", "quadrupole_coupling_size_MHz": 7.21, "highest_NQR_line_MHz": 1.94}, "O5": {"Vzz_1e21_V_per_m2": -11.8, "asymmetry": 0.84, "isotope": "17O", "quadrupole_coupling_size_MHz": 7.28, "highest_NQR_line_MHz": 1.98}, "O6": {"Vzz_1e21_V_per_m2": -22.2, "asymmetry": 0.63, "isotope": "17O", "quadrupole_coupling_size_MHz": 13.8, "highest_NQR_line_MHz": 3.87}, "O7": {"Vzz_1e21_V_per_m2": -12.6, "asymmetry": 0.86, "isotope": "17O", "quadrupole_coupling_size_MHz": 7.78, "highest_NQR_line_MHz": 2.11}}}, "ground_state": {"method": "r²SCAN+U+rVV10", "program": "dft", "energy_above_hull_meV_per_atom": 263, "magnetic_order": "ferromagnetic", "kind_of_order_is_decided_in_this_method": false}, "notes_on_the_results": {"notes": ["By Löwdin's projections, Mn's d orbitals hold 5.19 electrons, and dxy + dx²−y² − (dxz + dyz)/2 − dz² is +0.01, with z along the axis of Vzz. These counts move charge from anions to cations, so they compare only between sites with like neighbours, and to about 0.03 electron. A positive imbalance makes Vzz more positive, but uneven p orbitals, which aren't counted, often outweigh it.", "Where the asymmetry is near 1, Vzz's sign and axis say little.", "The remaining notes are on the crystal's structure and ground state.", "Its volume ends 7% smaller than in the measured structure from which it began. The calculation leaves out thermal and zero-point expansion.", "The magnetic order is undecided, since the lowest states are too close to rank with confidence. The spins lie 7.1 Å or more apart and hardly couple, so they would be paramagnetic at all but the lowest temperatures."]}, "run_times": {"this_property": ["r²SCAN+U+rVV10 single point with electric field gradients (51 atoms, 108 k-points, spin-polarised): 87 s on 16 vCPUs (AMD EPYC).", "r²SCAN+U+rVV10 single point (51 atoms, 108 k-points, spin-polarised): 1.8 min on 16 vCPUs (AMD EPYC).", "Together these used 52 vCPU-minutes."]}}